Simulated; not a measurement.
{"formula": "V2ZnAl", "space_group": "P4/mmm", "property": "altermagnetism and spin splitting", "method": {"name": "r²SCAN", "program": "dft", "known_error": "Its classing of a given order agreed with a second analysis for all 137 antiferromagnets in our tests, so it is as sure as the calculated order and structure."}, "notes": ["In the calculated order, spins are opposed in all of the V–V pairs at 2.67 Å and in none at 3.77 Å. The real crystal's pattern can be another.", "The remaining notes are on the crystal's structure and ground state.", "r²SCAN can give a metal moments that are too large, or that the real one lacks, and can choose the wrong order.", "r²SCAN's large moments on V made several metals' volumes over 5% too large in our tests."], "values": {"is_altermagnet": false, "largest_spin_moment_within_a_sphere_μB": 1.67}, "structure": {"cell": {"a": 2.666, "c": 8.027}, "sites": [["V", "2g", 0, 0, 0.2525], ["Zn", "1c", 0.5, 0.5, 0], ["Al", "1d", 0.5, 0.5, 0.5]], "relaxed_in": "r²SCAN", "starting_structure": "a calculated one from the Alexandria database"}, "ground_state": {"method": "r²SCAN", "program": "dft", "energy_above_hull_meV_per_atom": 0, "magnetic_order": "antiferromagnetic"}, "notes_on_the_results": {"notes": ["It isn't an altermagnet, since a translation takes one spin's atoms to the other's, which makes the two spins' bands the same at every k-point. None of the orders that were searched is one."]}}